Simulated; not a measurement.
{"formula": "AuZrTe2", "space_group": "Amm2", "property": "electric field gradients and quadrupole couplings", "method": {"name": "r²SCAN+rVV10", "program": "dft", "known_error": "These runs use's own PAW data, which differ from the ground state's."}, "notes": ["The gradients are for atoms at rest. Vzz is the tensor's principal value of largest size. A coupling is the size of eQVzz/h, for the isotope's tabulated quadrupole moment Q (Stone, IAEA, INDC(NDS)-0833, 2021). A site's number counts its element's sites in the structure's order.", "Spin–orbit coupling is left out, which can move the gradients at and beside Au and Te. In our tests it moved some heavy elements' by next to nothing, and Bi's in Bi₂Se₃ by over half."], "caution": "Some of these results are doubtful; see the notes after them.", "values": {"sites": {"Au": {"Vzz_1e21_V_per_m2": -7.14, "asymmetry": 0.03, "Vzz_axis": "along a", "isotope": "197Au", "quadrupole_coupling_size_MHz": 94.5, "highest_NQR_line_MHz": 47.3}, "Zr": {"Vzz_1e21_V_per_m2": -2.25, "asymmetry": 0.95, "isotope": "91Zr", "quadrupole_coupling_size_MHz": 9.59, "highest_NQR_line_MHz": 2.55}, "Te1": {"Vzz_1e21_V_per_m2": -2.68, "asymmetry": 0.02}, "Te2": {"Vzz_1e21_V_per_m2": -28.5, "asymmetry": 0.2}}}, "structure": {"cell": {"a": 4.083, "b": 3.96, "c": 12.057}, "sites": [["Au", "2a", 0, 0, 0], ["Zr", "2b", 0.5, 0, 0.1693], ["Te", "2a", 0, 0, 0.76], ["Te", "2b", 0.5, 0, 0.4848]], "relaxed_in": "r²SCAN+rVV10", "starting_structure": "a calculated one from the Alexandria database"}, "ground_state": {"method": "r²SCAN+rVV10", "program": "dft", "energy_above_hull_meV_per_atom": 88, "magnetic_order": "none"}, "notes_on_the_results": {"notes": ["By Löwdin's projections in the DFT code, Au's d orbitals hold 9.63 electrons, and dxy + dx²−y² − (dxz + dyz)/2 − dz² is +0.03, with z along the axis of Vzz. These counts move charge from anions to cations, so they compare only between sites with like neighbours, and to about 0.03 electron. A positive imbalance makes Vzz more positive, but uneven p orbitals, which aren't counted, often outweigh it.", "The gradient at Au is less sure than the known error says. Those of linear gold(I) were 11 to 38% too small, and those of square-planar gold(III) up to 1.9 mm/s off, most of all where the measured one is near zero.", "At Zr, Te1 and Te2, a coarser mesh of k-points may change the gradient by up to a quarter, or by 0.04 × 10²¹ V/m² where it is small.", "Where the asymmetry is near 1, Vzz's sign and axis say little."]}, "run_times": {"this_property": ["r²SCAN+rVV10 single point with electric field gradients (4 atoms, 10,584 k-points): 2.5 min on 4 vCPUs (Intel Xeon).", "r²SCAN+rVV10 single point with electric field gradients on a coarser k-mesh as a check (4 atoms, 4,200 k-points): 2.5 min on 4 vCPUs (Intel Xeon).", "r²SCAN+rVV10 single point (4 atoms, 2,112 k-points): 9 s on 16 vCPUs (AMD EPYC).", "Together these used 22 vCPU-minutes."]}}